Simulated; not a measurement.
{"formula": "TiNiAu", "space_group": "I4mm", "property": "orbital make-up of the electronic states", "method": {"name": "r²SCAN, with Löwdin's projections of the states", "program": "our DFT code", "known_error": "In our tests on 61 crystals, our DFT code and VASP agreed within 0.05 eV on a centre and 1 point on a share nine times in ten, but another choice of orbitals often changes a share by 10 to 60% of itself, and typically moves a centre by 0.1 eV, or by 0.3 for an early metal's d and 0.7 for a metal's p."}, "notes": ["Our DFT code projects the states on free atoms' orbitals, made orthogonal by Löwdin's method, and our own script averages over energy, so counts and shares are approximate.", "A shell's centre is the mean energy of the middle 80% of its filled states, over all its element's atoms, and its marks are the means around their 10% and 90% points. Its count includes its share of the bonds, so a formally empty shell has one too.", "Energies are from the Fermi level, and states are counted down to −12 eV, or −17 for Ti 3d. A shell may have gaps between its marks, so its centre is a mean and needn't be a level. Weight in a distant band can pull a mark far out, and the centre too.", "Densities of states are of both spins, and are converged to about 5%, except beside narrow peaks and in dips. Those at the Fermi level are averaged over about 0.1 eV, so beside a steep edge they take in its tail.", "The rest of the states lies in shells that aren't named, such as most elements' outer s, or in no orbital, as between the atoms. Most metals' empty p shells aren't projected on, so their neighbours' counts and shares take in part of that weight.", "These states are calculated without spin–orbit coupling, which would split Au 5d."], "structure": {"cell": {"a": 3.214, "c": 8.396}, "sites": [["Ti", "2a", 0, 0, 0], ["Ni", "2a", 0, 0, 0.3594], ["Au", "2a", 0, 0, 0.6807]], "relaxed_in": "r²SCAN", "starting_structure": "a calculated one, made by putting other elements into a structure from the Materials Project or the Crystallography Open Database and relaxing it with the learned potential PET-OMat"}, "values": {"filled_shells": {"Ti 3d": {"electrons_per_atom": 2.9, "centre_eV": -2.37, "lower_mark_eV": -5.9, "upper_mark_eV": -0.6}, "Ni 3d": {"electrons_per_atom": 8.9, "centre_eV": -1.89, "lower_mark_eV": -3.3, "upper_mark_eV": -1.1}, "Au 5d": {"electrons_per_atom": 9.5, "centre_eV": -5.48, "lower_mark_eV": -6.4, "upper_mark_eV": -3.2}}, "states_at_the_fermi_level_per_eV_per_atom": 0.41, "mean_states_per_eV_per_atom_in_ranges_from_the_fermi_level": {"−1.5 to 0 eV": 0.99, "−0.3 to 0 eV": 0.39, "0 to 0.3 eV": 0.39, "0 to 1.5 eV": 1.0}, "shares_at_the_fermi_level_percent": {"Ti 3d": 50, "Ni 3d": 21, "Au 5d": 3, "the rest": 26}, "states_at_the_fermi_level_per_eV_per_atom_of_its_element": {"Ti 3d": 0.61, "Ni 3d": 0.25, "Au 5d": 0.042}}, "ground_state": {"method": "r²SCAN", "program": "our DFT code", "energy_above_hull_meV_per_atom": 10, "magnetic_order": "none"}, "notes_on_the_results": {"notes": ["Within 1.5 eV of the Fermi level the density of states, per eV and atom and averaged over about 0.1 eV, is highest (2.48) at the lower end of that range. Within 1.5 eV of the Fermi level it is lowest (0.34) at −0.40 eV."]}, "run_times": {"this_property": ["Our DFT code, r²SCAN single point with density of states (3 atoms, 12×12×12 k-mesh, 22×22×22 k-mesh for the density of states): 35 s on 4 vCPUs (AMD EPYC)."]}}